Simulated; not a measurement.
{"formula": "RbBaBr3", "space_group": "Pnma", "property": "electric field gradients and quadrupole couplings", "method": {"name": "r²SCAN+rVV10", "program": "dft", "known_error": "In our tests on 74 crystals, 83 quadrupole couplings of various elements lay typically 10% from the measured ones, and within 25% four times in five, though small ones can be far off."}, "notes": ["The gradients are for atoms at rest. Vzz is the tensor's principal value of largest size. A coupling is the size of eQVzz/h, for the isotope's tabulated quadrupole moment Q (Stone, IAEA, INDC(NDS)-0833, 2021). A site's number counts its element's sites in the structure's order.", "The remaining notes are on the crystal's structure and ground state.", "The gap of a halide in r²SCAN+rVV10 is typically 25 to 35% too narrow, by our tests."], "values": {"sites": {"Rb": {"Vzz_1e21_V_per_m2": -3.11, "asymmetry": 0.71, "isotope": "87Rb", "quadrupole_coupling_size_MHz": 10.0, "highest_NQR_line_MHz": 5.41}, "Ba": {"Vzz_1e21_V_per_m2": -2.7, "asymmetry": 0.13, "isotope": "137Ba", "quadrupole_coupling_size_MHz": 15.4, "highest_NQR_line_MHz": 7.73}, "Br1": {"Vzz_1e21_V_per_m2": 1.68, "asymmetry": 0.62, "Vzz_axis": "at 61° to its shortest bond (to Ba)", "isotope": "79Br", "quadrupole_coupling_size_MHz": 12.6, "highest_NQR_line_MHz": 6.68}, "Br2": {"Vzz_1e21_V_per_m2": -3.87, "asymmetry": 0.4, "Vzz_axis": "at 86° to its shortest bond (to Ba)", "isotope": "79Br", "quadrupole_coupling_size_MHz": 28.9, "highest_NQR_line_MHz": 14.8}, "Br3": {"Vzz_1e21_V_per_m2": -3.75, "asymmetry": 0.48, "Vzz_axis": "at 81° to its shortest bond (to Ba)", "isotope": "79Br", "quadrupole_coupling_size_MHz": 28.0, "highest_NQR_line_MHz": 14.5}}}, "structure": {"cell": {"a": 8.487, "b": 4.874, "c": 18.001}, "sites": [["Rb", "4c", 0.1315, 0.25, 0.2033], ["Ba", "4c", 0.263, 0.25, 0.9527], ["Br", "4c", 0.0071, 0.25, 0.4018], ["Br", "4c", 0.1572, 0.25, 0.7842], ["Br", "4c", 0.367, 0.25, 0.5553]], "relaxed_in": "r²SCAN+rVV10", "starting_structure": "a calculated one from the Alexandria database"}, "ground_state": {"method": "r²SCAN+rVV10", "program": "dft", "energy_above_hull_meV_per_atom": 20, "magnetic_order": "none"}, "notes_on_the_results": {"notes": ["By Löwdin's projections, Br1's p orbital along the axis of Vzz holds 1.82 electrons, and the two across it 1.84 each on average; Br2's p orbital along the axis of Vzz holds 1.91 electrons, and the two across it 1.88 each on average; Br3's p orbital along the axis of Vzz holds 1.87 electrons, and the two across it 1.82 each on average. These counts move charge from anions to cations, so they compare only between sites with like neighbours, and to about 0.03 electron. In our tests an imbalance of under 0.2 electron followed the gradient poorly."]}, "run_times": {"this_property": ["r²SCAN+rVV10 single point with electric field gradients (20 atoms, 48 k-points): 19 s on 16 vCPUs (Intel Xeon).", "r²SCAN+rVV10 single point (20 atoms, 48 k-points): 27 s on 16 vCPUs (Intel Xeon).", "Together these used 12 vCPU-minutes."]}}